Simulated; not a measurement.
{"formula": "Ag7As", "space_group": "Fm-3m", "property": "Bader charges", "method": {"name": "r²SCAN, with Bader's analysis of the density", "program": "our DFT code", "known_error": "In our tests on over 100 crystals, our DFT code's and VASP's mean charges of an element differed by 0.01 e in the median, and by about 0.3 e at most, in perchlorates, where our DFT code's match a calculation with all the electrons."}, "notes": ["Sites are numbered by element in the order of the structure's list, and are given only where an element's atoms differ by 0.05 e or more.", "A Bader charge is not an oxidation state: in a salt it's usually smaller, and in an alloy it also counts how the atoms share the space.", "Our own script averages the atoms' charges, and gives any maximum of the density on a bond between two like atoms of a non-metal or metalloid to those atoms.", "Electrons between the atoms, as in an electride, count as an atom's unless the density has a maximum there."], "structure": {"cell": {"a": 8.241}, "sites": [["Ag", "4a", 0, 0, 0], ["Ag", "24d", 0, 0.25, 0.25], ["As", "4b", 0.5, 0.5, 0.5]], "relaxed_in": "r²SCAN", "starting_structure": "a calculated one from the Alexandria database"}, "values": {"mean_charges_e": {"Ag": 0.03, "As": -0.24}, "charges_of_unlike_sites_e": {"Ag1": -0.04, "Ag2": 0.05}, "mean_basin_volumes_Å3": {"Ag": 17.2, "As": 19.3}}, "ground_state": {"method": "r²SCAN", "program": "our DFT code", "energy_above_hull_meV_per_atom": 69, "magnetic_order": "none"}, "run_times": {"this_property": ["Our DFT code, r²SCAN single point with Bader charges (8 atoms, 9×9×9 k-mesh): 10 s on 4 vCPUs (AMD EPYC)."]}}